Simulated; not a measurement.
{"step": "AlH(CH3)2Cl* → AlH(CH3)Cl* + CH3*", "face": "Al₃Sc(111)", "about": "Part of a network of reactions for the thermal atomic layer deposition of Al3Sc on itself. The slab was cut from the crystal at rev-vdW-DF2's lattice (a = 4.094 Å), and is 7.3 Å thick, with its lowest 50% of atoms held and Al and Sc outermost. In rev-vdW-DF2 it had the lowest surface energy of 9 endings of 5 low-index faces that aren't polar, each in its smallest cell, at chemical potentials midway between those of the film's equilibria with its two neighbouring solids. In rev-vdW-DF2's tests of this slab with Cl, CO and an adatom, a finer k-mesh than the energies' moved an energy of adsorption by up to 0.03 eV (2.3%), a wider cell (where the site was the same) by 0.04 eV (2.8%), and more held layers by 0.11 eV (7.6%), where the percentages are of those energies' mean size.", "method": "Plane-wave PAW DFT in our DFT code. rev-vdW-DF2 made the structures and vibrations, from starts that learned potentials proposed, and r²SCAN+rVV10, optB88-vdW and RPBE are single points on those structures. optB88-vdW is close kin to rev-vdW-DF2, so their agreement shows little, and RPBE has no dispersion, so it binds large fragments too weakly. A star marks what is adsorbed. Each fragment is alone in its cell on a clean face, where a film that grows is crowded and rough. Energies are electronic, with no zero-point energy unless they say so. The slab is Al48Sc16, with its lowest 32 atoms held, in a cell of 1.16 nm² by 25 Å, with a dipole correction. Its k-mesh is 2×2 shifted for structures and 3×3 shifted for energies, which are extrapolated from a Gaussian smearing of 0.2 eV. Each energy had a search for lower electronic states. rev-vdW-DF2's also tested for a magnet, and the other methods have spin only where it found one. Wavenumbers are with the slab held still, so by the reduced mass the stretch of a bond to one of its atoms is too low, by up to about half where that atom is much the lighter. Reactants and products are each at their lowest found, and apart, from runs that aren't among those timed here. Atoms count as bonded within 1.22 times the sum of their covalent radii plus 0.1 Å, and hollows of different stacking aren't told apart.", "search": "The learned potential PET-MAD began 36 scans and 80 guesses with the bonds half made, and refined the lowest, which it also tried at 24 other places. Another learned potential climbed from 32 copies of the lowest tops. DFT tried 4 of the lowest paths, and a lower one may exist. Moves between sites and conformers are taken to be faster than the step. One calculator jumped between all these structures, which is the likely cause of any warning on its trajectory's energy.", "known_errors": ["Against 15 barriers of small molecules on Ru, Rh, Ir and NiAl, derived from measurements (three are those of functionals that match molecular beams, one of them RPBE), the mean absolute error was 0.41 eV (46% of the mean size) in rev-vdW-DF2, 0.50 (55%) in r²SCAN+rVV10, 0.35 (39%) in optB88-vdW and 0.16 (18%) in RPBE. On average rev-vdW-DF2 put the 7 from the gas 0.56 eV (77%) too low, the 5 splittings on the surface 0.29 eV (31%) too low and the 3 recombinations 0.28 eV (22%) too high. In rev-vdW-DF2, 29 differences between them of over 0.2 eV (0.87 on average) were 58% off, and 86% had the right sign. So rev-vdW-DF2 missed our pass mark (0.2 eV and 25%, with differences under 50% off and 85% right in sign). RPBE met it. Trends between faces are barely tested. No measured case had a halogen, a precursor or a large ligand, or was on Mo or a silicide.", "In all 26 whole reactions that were checked against tabulated enthalpies (of metal halides, carbonyls and RuO₄), all four methods put the way from the gaseous precursor to the film too far uphill, by a mean 1.6 to 1.9 eV a molecule (47% to 57% of the mean size). Their spread doesn't show this error, and how it's shared among the steps is unknown.", "A random 162 steps were searched again on PET-MAD alone, about three times as hard and from another seed. In rev-vdW-DF2 its top was over 0.1 eV lower (about 14% of a typical barrier) in 24, and that much higher in 11. Only 10 of the lower ones were converged saddles that lead to the products, and those were at most 0.5 eV lower.", "As a test of the program alone, VASP made r²SCAN+rVV10 single points on the same structures for 1099 steps of smaller fragments without spin. Its barriers differed from our DFT code's by a mean 0.004 eV (0.6% of their mean size), and by at most 0.03."], "outcome": "The top is a saddle that was converged on DFT's forces, with a negative curvature along its mode. DFT relaxations from its two sides gave the structures before and after it. Those could stop at 0.05 eV/Å, so either may be a shelf and no true minimum.", "top_above_the_reactants_eV": {"rev-vdW-DF2": 0.88, "r²SCAN+rVV10": 0.93, "optB88-vdW": 0.92, "RPBE": 0.92, "range": "0.05 eV, 5% of their mean size (0.05 eV without RPBE)"}, "reaction_energy_eV": {"rev-vdW-DF2": 0.04, "r²SCAN+rVV10": -0.03, "optB88-vdW": 0.1, "RPBE": 0.1, "range": "0.13 eV, of values near zero (0.13 eV without RPBE)", "signs": "too near zero to tell"}, "rates": {"about": "By transition-state theory, at kT/h over the highest in free energy of the top and the two sides, with no tunnelling, diffusion or count of equivalent paths. Where two fragments meet, a constant is per site, and is to be multiplied by both coverages. The adsorbate's atoms vibrate harmonically on a rigid slab, with imaginary modes and those under 50 cm⁻¹ raised to that, which understates the entropy of what is loosely bound.", "°C": [200, 300, 400], "forward": {"rev-vdW-DF2_zero_point_change_to_the_top_eV": -0.01, "rev-vdW-DF2_prefactor_over_the_top_at_300_°C_per_s": "9.9e+11", "log10_rate_constant_per_s": {"rev-vdW-DF2": [2.7, 4.3, 5.5], "r²SCAN+rVV10": [2.1, 3.9, 5.1], "optB88-vdW": [2.3, 4.0, 5.2], "RPBE": [2.2, 4.0, 5.2], "range": [0.6, 0.4, 0.4], "range_without_RPBE": [0.6, 0.4, 0.4]}}, "backward": {"rev-vdW-DF2_zero_point_change_to_the_top_eV": 0.0, "rev-vdW-DF2_prefactor_over_the_top_at_300_°C_per_s": "3.0e+12", "log10_rate_constant_per_s": {"rev-vdW-DF2": [3.5, 5.1, 6.2], "r²SCAN+rVV10": [2.3, 4.1, 5.3], "optB88-vdW": [3.8, 5.3, 6.4], "RPBE": [3.7, 5.3, 6.4], "range": [1.5, 1.2, 1.1], "range_without_RPBE": [1.5, 1.2, 1.1]}}}, "in_rev-vdW-DF2": {"apart": {"AlH(CH3)2Cl*": "Al to 1 Sc; Cl to 1 Sc; H to 1 Al and 1 Sc", "AlH(CH3)Cl*": "Al to 2 Al and 1 Sc; Cl to 1 Sc; H to 1 Al", "CH3*": "C to 1 Al and 1 Sc; H to 1 Sc"}, "along_the_path": {"before": {"eV_against_the_top_on_the_structures_mesh": -0.37, "parting_Al1–C6_Å": 1.97, "bonded": "Cl to 1 Al; H to 1 Sc"}, "top": {"eV_against_the_top_on_the_structures_mesh": 0.0, "parting_Al1–C6_Å": 2.13, "bonded": "Al to 1 Al and 1 Sc; C to 1 Al; Cl to 1 Al; H to 1 Sc"}, "after": {"eV_against_the_top_on_the_structures_mesh": -0.62, "parting_Al1–C6_Å": 3.1, "bonded": "Al to 2 Al and 1 Sc; C to 1 Al and 1 Sc; H to 1 Sc (×2); Cl to 1 Al"}}, "at_the_top": {"bonds_to_the_slab_Å": {"Al1–Al(s)": [2.79], "Al1–Sc(s)": [3.1], "C6–Al(s)": [2.4], "Cl10–Al(s)": [2.5], "H11–Sc(s)": [1.94]}, "own_bonds_Å": {"Al1–C2": 1.96, "Al1–C6": 2.13, "Al1–Cl10": 2.31, "Al1–H11": 1.69}, "bader_charge_e": -0.96, "bader_charges_e": {"Al1": 2.2, "C2": -0.7, "C6": -0.83, "Cl10": -0.87}, "work_function_eV": {"clean": 4.43, "with_it": 4.55}, "d_band_centre_of_the_bonded_atoms_when_clean_eV": 1.95, "largest_move_of_a_slab_atom_Å": 0.18, "wavenumbers_cm-1": "92i 57 70 77 94 110 127 171 190 238 282 306 365 447 492 612 634 656 677 988 1158 1183 1351 1379 1401 1408 1607 2833 2900 2929 2996 3010 3023", "structure_Å": "Al1 0.00 0.00 2.52; C2 -0.40 -0.88 4.22; H3 -0.28 -1.98 4.14; H4 0.25 -0.55 5.05; H5 -1.44 -0.69 4.51; C6 2.12 -0.26 2.43; H7 2.38 -1.31 2.66; H8 2.07 0.29 3.39; H9 2.99 0.23 1.95; Cl10 0.11 2.30 2.67; H11 -1.48 -0.06 1.71; Sc(s) -1.45 -0.26 -0.21; Al(s) 1.41 -0.34 0.13; Al(s) -0.06 2.30 0.17"}}, "run_times": ["a search for a fragment's poses with the learned potential PET-MAD (75 atoms): 581 s on 16 vCPUs (AMD EPYC).", "a search for a step's saddles with the learned potential PET-MAD (75 atoms): 3,775 s on 16 vCPUs (AMD EPYC).", "rev-vdW-DF2 search for a saddle and its ends in our DFT code, with the learned potential PET-MAD choosing the steps, 2 runs (75 atoms): 326 to 2,468 s each on 16 vCPUs (AMD EPYC).", "rev-vdW-DF2 relaxation of a slab in our DFT code (64 atoms): 17 s on 16 vCPUs (AMD EPYC).", "rev-vdW-DF2 single point on a slab in our DFT code, with a search for lower electronic states, 3 runs (64 to 75 atoms): 14 to 147 s each on 16 vCPUs (AMD EPYC).", "r²SCAN+rVV10 single point on a slab in our DFT code, with a search for lower electronic states, 2 runs (64 to 75 atoms): 59 to 115 s each on 16 vCPUs (AMD EPYC).", "optB88-vdW single point on a slab in our DFT code, with a search for lower electronic states, 2 runs (64 to 75 atoms): 23 to 51 s each on 16 vCPUs (AMD EPYC).", "RPBE single point on a slab in our DFT code, with a search for lower electronic states, 2 runs (64 to 75 atoms): 12 to 19 s each on 16 vCPUs (AMD EPYC).", "searches for saddles and their ends with a learned potential, and not DFT (75 atoms): 20 s on one shared H100.", "rev-vdW-DF2 force constants of an adsorbate by finite differences in our DFT code, 2 runs (75 atoms): 306 to 608 s each on 16 vCPUs (AMD EPYC)."]}